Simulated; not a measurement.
{"formula": "YCoSn2", "space_group": "P-1", "property": "Mössbauer parameters", "of": {"nucleus": "119Sn"}, "method": {"name": "r²SCAN", "program": "dft", "known_error": "In our tests its isomer shifts missed 27 measured ones by 0.12 mm/s on average, and its splittings were typically a quarter off, and too large for tin(II)."}, "notes": ["The parameters are for atoms at rest. Velocities are for the γ ray of 23.87 keV. The splitting has the sign of eQVzz, for the excited level's tabulated quadrupole moment Q of −132 mb (Stone, IAEA, INDC(NDS)-0833, 2021). A site's number counts its element's sites in the structure's order.", "The hyperfine field rests on the calculated magnetic order, leaves out its orbital and dipolar parts, and isn't given as a value. At Sb in Pd₂MnSb it was 15% too large (Phys. Rev. C 13, OSTI 7362589).", "The isomer shift is against CaSnO₃ or SnO₂, from the density at the nucleus by a straight line that is fitted to the measured shifts of 27 sites. How well it ranks similar crystals hasn't been tested.", "Spin–orbit coupling is left out, which can move the gradients at and beside Sn. In our tests it moved some heavy elements' by next to nothing, and Bi's in Bi₂Se₃ by over half.", "The gradients are those of the magnetic state, whose order, uneven filling of the orbitals or slight distortion can give a site a gradient or an asymmetry that the structure's symmetry forbids.", "The remaining notes are on the crystal's structure and ground state.", "r²SCAN puts the magnetic metals Cr, Fe and Co too low in energy beside many of their compounds, so one that has been made can seem unstable, most of all where that element is among its competing phases."], "caution": "The crystal's structure or ground state is in some doubt; see the notes after the results.", "values": {"sites": {"Sn1": {"isomer_shift_mm_per_s": 1.66, "quadrupole_splitting_mm_per_s": 1.1, "Vzz_1e21_V_per_m2": -13.2, "asymmetry": 0.09, "Vzz_axis": "at 57° to its shortest bond (to Co)", "contact_hyperfine_field_T": null}, "Sn2": {"isomer_shift_mm_per_s": 1.98, "quadrupole_splitting_mm_per_s": 1.97, "Vzz_1e21_V_per_m2": -23.7, "asymmetry": 0.03, "Vzz_axis": "at 13° to its shortest bond (to Co)", "contact_hyperfine_field_T": null}}, "mean_isomer_shift_mm_per_s": 1.82}, "structure": {"cell": {"a": 4.345, "b": 4.382, "c": 9.36, "alpha": 97.13, "beta": 90.03, "gamma": 90.36}, "sites": [["Y", "2i", 0.249, 0.1922, 0.2394], ["Co", "2i", 0.2502, 0.2982, 0.6525], ["Sn", "2i", 0.2501, 0.7541, 0.5], ["Sn", "2i", 0.2506, 0.3369, 0.9168]], "relaxed_in": "r²SCAN", "starting_structure": "a guess, made by putting other elements into a structure that a learned potential had relaxed, and scaling its cell"}, "ground_state": {"method": "r²SCAN", "program": "dft", "energy_above_hull_meV_per_atom": 93, "magnetic_order": "antiferromagnetic"}, "notes_on_the_results": {"notes": ["At Sn1 the calculation gives a contact hyperfine field of size 0.9 T.", "At Sn2 the calculation gives a contact hyperfine field of size 5.7 T.", "By Löwdin's projections, Sn1's valence shell holds 1.35 s and 2.99 p electrons, of which the p orbital along the axis of Vzz holds 1.15 electrons, and the two across it 0.92 each on average; Sn2's valence shell holds 1.42 s and 2.92 p electrons, of which the p orbital along the axis of Vzz holds 1.12 electrons, and the two across it 0.90 each on average. These counts move charge from anions to cations, so they compare only between sites with like neighbours, and to about 0.03 electron. In our tests such counts followed large changes of a gradient, but not always those of about 10%. In a few test crystals an s electron was worth about +3.6 mm/s of shift, and a p electron −0.4.", "The remaining notes are on the crystal's structure and ground state.", "The crystal's structure is within 0.1 Å of space group P2_1/m.", "The crystal's relaxation began in space group Cmcm with 8 atoms in the primitive cell, and didn't keep that symmetry.", "Another structure of this formula, one from Alexandria in space group Cmcm, lies 14 meV per atom below the crystal.", "Only some starts reach its moments, and DFT often gives such a metal moments that the real one lacks, so this one's may not be real."]}, "run_times": {"this_property": ["r²SCAN single point with electric field gradients, 2 runs (16 atoms, spin-polarised): 4.2 min (280 k-points) and 13 min (630 k-points) on 16 vCPUs (Intel Xeon).", "r²SCAN single point (16 atoms, 280 k-points, spin-polarised): 3.3 min on 16 vCPUs (AMD EPYC).", "Together these used 5.5 vCPU-hours."]}}